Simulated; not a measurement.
{"formula": "Sc5Ru4Ir", "space_group": "P4/mmm", "property": "plasma frequency and Fermi velocity", "method": {"name": "r²SCAN", "program": "The DFT code and BoltzTraP2 26.3.1", "known_error": "In our tests on 28 metals, its plasma frequencies missed the measured ones by 13% in the median and were mostly too high, most of all in the magnets Fe and FeSn, at 1.7 and 2.6 times the measured."}, "notes": ["BoltzTraP2 interpolated the bands from 1995 irreducible k-points. The sums over the Fermi surface are at 300 K, without spin–orbit coupling. The plasma frequency is Drude's, unscreened. All electrons are taken to have one mean free path λ, which isn't calculated. Correlations that make electrons heavier are left out."], "values": {"plasma_frequency_eV": 6.43, "rms_fermi_velocity_1e5_m_per_s": 6.52, "resistivity_times_mean_free_path_1e-16_ohm_m2": 8.48, "lowest_plasma_frequency_eV": 5.96, "highest_plasma_frequency_eV": 6.65, "resistivity_times_mean_free_path_along_best_axis_1e-16_ohm_m2": 7.87, "resistivity_times_mean_free_path_along_worst_axis_1e-16_ohm_m2": 10.0}, "structure": {"cell": {"a": 3.194, "c": 15.986}, "sites": [["Sc", "1a", 0, 0, 0], ["Sc", "2g", 0, 0, 0.1993], ["Sc", "2g", 0, 0, 0.3979], ["Ru", "2h", 0.5, 0.5, 0.1002], ["Ru", "2h", 0.5, 0.5, 0.3], ["Ir", "1d", 0.5, 0.5, 0.5]], "relaxed_in": "r²SCAN", "starting_structure": "a calculated one from the Alexandria database"}, "ground_state": {"method": "r²SCAN", "program": "dft", "energy_above_hull_meV_per_atom": 10, "magnetic_order": "none"}, "notes_on_the_results": {"notes": ["The plasma frequency is 6.65 eV in the ab plane and 5.96 along c, with a root mean square of 6.43. On their own k-mesh, these sums have 0.61 states per eV and atom at the Fermi level.", "The resistivity times λ is 7.87 × 10⁻¹⁶ Ω m² in the ab plane and 10.0 along c, with a harmonic mean of 8.48."]}, "run_times": {"this_property": ["r²SCAN single point with band energies (10 atoms, 288 k-points, bands at 57 k-points): 10 s on 4 vCPUs (AMD EPYC).", "r²SCAN single point with band energies, 9 runs (10 atoms, 288 k-points): from 9 s (bands at 144 k-points) to 26 s (bands at 998 k-points) on 16 vCPUs (AMD EPYC), summing to 2.5 min.", "BoltzTraP2, band interpolation and Boltzmann transport, 5 runs (10 atoms, 11 bands): from 16 s (308 irreducible k-points) to 70 s (1,995 irreducible k-points) on 4 vCPUs (AMD EPYC), summing to 2.6 min.", "Together these used 51 vCPU-minutes."]}}